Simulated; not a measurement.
{"material": "amorphous Si₅₄Ca₄₆ oxide", "family": "silicate glasses and oxynitrides", "design": {"base": "Si", "second": "Ca", "second_percent": 46, "third": null, "third_percent": 0, "fourth": null, "fourth_percent": 0, "nitrogen": 0}, "nominal_atomic_percent": {"Ca": 18.11, "O": 60.63, "Si": 21.26}, "method": "One cell of this glass, which learned potentials quenched from the melt and DFT then relaxed. One cell's values scatter about the glass's. Springs kept the hot anions from pairing. So fast a quench leaves more disorder than a real glass has, and the composition may really crystallise or unmix. VASP then calculated the cells in r²SCAN+rVV10 at one k-point, without spin. A cell counts as relaxed if no force is over 0.15 eV/Å. A learned potential proposes how the ions follow a strain or a field, and directions in which it slides are pinned. That can leave one cell's modulus a fifth too high. The moduli are Voigt's averages, an upper bound. Neighbours are counted within 1.32 times the cation's usual distance to its three nearest anions, and their means are over the cations. The mean bond length averages each kind of bond's median. The formation energy is from the elements' crystals and molecules, whose runs had their own cutoff and k-meshes, with no correction. The electrons' responses are plain r²SCAN's. The spectrum is of independent electrons on a finer mesh, with the empty bands raised by HSE06's shift. Tauc's line is fitted where α is 30,000 to 200,000 per cm, and no gap is given where it ends well below the cells' lowest transitions. The index is at 633 nm, from ε∞ in a finite field, with that spectrum's dispersion.", "check_against_measurements": {"summary": "Against measurements on dense films and bulk glasses of oxides and oxynitrides, this method's mean error, and its root-mean-square error in a change, were: density 1% low and 5% (45 cases); Young's modulus 18% low and 21% (29 cases); index 1% high and 3% (34 cases); dielectric constant κ 3% low and 37% (76 cases); Tauc gap 13% low and 23% (31 cases, and 1 with no value). Over amorphous materials of all sorts, they were 1% high and 2% for 50 bond lengths, and 1% high and 13% for 53 coordination numbers. No formation energy or thermal conductivity was compared.", "properties": {"density": {"bar": "met", "least_change_taken_as_resolved": "12%"}, "Young's modulus": {"bar": "missed, with an error in a change of 21% (23% among films), against a bar of 11% and 64% for predicting no change", "least_change_taken_as_resolved": "26%"}, "refractive index": {"bar": "missed, with an error in a change of 4.1% among films, against a bar of 3.5% and 19% for predicting no change", "least_change_taken_as_resolved": "7%"}, "dielectric constant κ": {"bar": "missed, with an error in a change of 37% (45% among films), against a bar of 15% and 90% for predicting no change", "least_change_taken_as_resolved": "57%"}, "Tauc gap": {"bar": "missed, with an error in a change of 23%, against a bar of 9% and 39% for predicting no change", "least_change_taken_as_resolved": "26%"}, "mean bond length": {"bar": "missed, with an error in a change of 2.7% among films, against a bar of 2% and 22% for predicting no change", "least_change_taken_as_resolved": "4%"}, "mean coordination number": {"bar": "missed, with an error in a change of 13% (15% among films), against a bar of 10% and 69% for predicting no change", "least_change_taken_as_resolved": "17%"}}}, "atoms_in_the_cell": {"Ca": 18, "O": 60, "Si": 21}, "density_g_per_cm3": 2.946, "youngs_modulus_gpa": 82.357, "mean_coordination": 5.256, "mean_bond_length_angstrom": 2.091, "formation_energy_ev_per_atom": -3.201, "static_dielectric_constant": 9.037, "refractive_index": 1.661, "tauc_gap_ev": 6.411, "bulk_modulus_gpa": 68.183, "shear_modulus_gpa": 31.708, "electronic_dielectric_constant": 2.716, "hse06_gap_between_levels_at_gamma_ev": 5.906, "failures": [], "structure_from_the_learned_potential": {"cubic_cell_side_angstrom": 10.881, "positions_angstrom": {"Ca": [[4.288, 5.797, 3.548], [7.196, 8.108, 4.74], [0.685, 1.659, 1.043], [8.472, 1.657, 8.256], [1.003, 4.828, 3.991], [1.703, 8.095, 1.906], [9.667, 4.858, 6.781], [9.333, 4.025, 10.72], [5.055, 7.341, 7.602], [2.38, 8.33, 8.75], [6.057, 9.964, 0.238], [4.602, 2.902, 5.867], [1.401, 1.638, 7.58], [5.023, 1.143, 9.045], [2.094, 8.191, 5.527], [8.036, 7.49, 1.174], [7.973, 3.986, 3.581], [10.585, 9.888, 9.921]], "O": [[6.126, 5.098, 7.227], [5.892, 4.279, 4.588], [2.303, 4.114, 7.853], [7.323, 4.272, 1.267], [3.111, 4.667, 5.324], [6.861, 8.552, 6.996], [4.037, 10.159, 10.056], [9.62, 7.115, 8.014], [10.15, 2.329, 6.873], [9.11, 9.69, 7.811], [8.634, 9.706, 0.497], [3.011, 1.418, 0.112], [3.404, 8.067, 3.613], [3.8, 1.078, 7.103], [4.761, 1.608, 2.232], [4.861, 10.176, 2.557], [8.367, 3.954, 8.508], [4.695, 10.408, 4.972], [10.319, 9.368, 3.208], [2.172, 5.804, 2.136], [0.139, 5.235, 8.987], [3.512, 1.59, 4.291], [4.026, 8.105, 1.177], [1.162, 2.29, 5.199], [6.851, 10.621, 8.885], [8.054, 10.5, 4.001], [6.277, 4.808, 9.744], [2.131, 10.708, 5.471], [2.806, 3.358, 1.774], [9.55, 8.246, 5.538], [7.982, 5.588, 5.407], [5.036, 5.67, 0.97], [6.094, 1.379, 4.299], [10.294, 0.694, 4.65], [2.248, 4.813, 10.49], [0.635, 7.246, 3.91], [9.256, 6.263, 10.589], [1.436, 0.779, 2.915], [3.656, 9.225, 7.045], [1.679, 10.856, 9.107], [4.0, 7.03, 9.64], [6.022, 7.818, 2.832], [8.356, 2.149, 5.012], [0.779, 5.494, 6.128], [7.128, 1.041, 0.566], [0.486, 7.755, 10.001], [0.789, 2.778, 9.537], [1.585, 10.051, 0.599], [2.893, 6.662, 7.104], [7.393, 0.24, 6.472], [10.07, 3.686, 4.443], [6.206, 2.655, 7.976], [9.6, 1.145, 10.414], [4.97, 3.127, 0.198], [5.506, 6.719, 5.367], [0.646, 8.793, 7.239], [0.327, 3.999, 1.331], [8.858, 7.189, 3.252], [9.459, 0.81, 2.076], [6.284, 7.765, 10.734]], "Si": [[5.97, 4.428, 0.409], [10.322, 6.663, 9.474], [9.601, 10.793, 3.432], [3.658, 10.589, 6.217], [2.293, 5.266, 6.607], [3.905, 2.342, 1.145], [1.403, 4.207, 9.245], [1.841, 4.574, 1.171], [2.602, 10.756, 10.444], [10.073, 7.906, 3.974], [9.999, 8.451, 7.108], [4.839, 7.116, 0.095], [4.756, 0.627, 3.615], [7.452, 0.829, 4.964], [1.929, 1.096, 4.37], [6.411, 5.422, 5.622], [4.619, 8.567, 2.679], [10.209, 2.263, 5.239], [6.761, 4.109, 8.377], [8.589, 0.456, 0.639], [7.435, 9.881, 7.596]]}}, "structure_relaxed_by_dft": {"cubic_cell_side_angstrom": 10.858, "positions_angstrom": {"Ca": [[4.263, 5.768, 3.509], [7.155, 8.142, 4.726], [0.689, 1.671, 1.025], [8.461, 1.644, 8.248], [0.977, 4.821, 3.971], [1.675, 8.081, 1.908], [9.638, 4.828, 6.771], [9.294, 4.03, 10.71], [5.044, 7.287, 7.571], [2.382, 8.329, 8.726], [6.054, 9.94, 0.261], [4.591, 2.914, 5.862], [1.409, 1.611, 7.584], [4.99, 1.122, 9.017], [2.083, 8.167, 5.512], [8.001, 7.472, 1.171], [7.949, 3.899, 3.551], [10.564, 9.866, 9.918]], "O": [[6.096, 5.06, 7.162], [5.871, 4.264, 4.524], [2.311, 4.101, 7.828], [7.311, 4.265, 1.232], [3.1, 4.662, 5.29], [6.858, 8.494, 7.01], [4.036, 10.11, 10.047], [9.604, 7.086, 7.988], [10.146, 2.328, 6.895], [9.091, 9.666, 7.818], [8.629, 9.692, 0.525], [3.032, 1.397, 0.14], [3.395, 8.05, 3.614], [3.798, 1.062, 7.076], [4.8, 1.691, 2.253], [4.73, 10.217, 2.516], [8.336, 3.939, 8.492], [4.741, 10.389, 4.95], [10.305, 9.343, 3.195], [2.17, 5.812, 2.135], [0.131, 5.198, 8.973], [3.506, 1.593, 4.288], [3.996, 8.086, 1.174], [1.169, 2.262, 5.226], [6.828, 10.587, 8.894], [8.042, 10.478, 3.999], [6.235, 4.832, 9.69], [2.156, 10.649, 5.428], [2.806, 3.371, 1.767], [9.508, 8.24, 5.527], [7.989, 5.524, 5.371], [5.028, 5.673, 0.971], [6.101, 1.401, 4.297], [10.287, 0.666, 4.676], [2.257, 4.826, 10.461], [0.62, 7.216, 3.91], [9.22, 6.251, 10.562], [1.413, 0.802, 2.907], [3.68, 9.186, 7.015], [1.685, 10.82, 9.104], [3.975, 7.007, 9.605], [6.035, 7.939, 2.787], [8.356, 2.127, 5.068], [0.762, 5.467, 6.112], [7.101, 1.043, 0.603], [0.49, 7.731, 9.978], [0.847, 2.745, 9.542], [1.572, 10.025, 0.62], [2.879, 6.648, 7.082], [7.352, 0.209, 6.479], [10.056, 3.637, 4.412], [6.172, 2.636, 7.963], [9.575, 1.152, 10.403], [4.954, 3.136, 0.164], [5.515, 6.707, 5.306], [0.649, 8.779, 7.217], [0.324, 4.013, 1.319], [8.811, 7.187, 3.242], [9.442, 0.832, 2.094], [6.262, 7.757, 10.694]], "Si": [[5.952, 4.435, 0.381], [10.3, 6.637, 9.451], [9.596, 10.77, 3.437], [3.681, 10.55, 6.184], [2.282, 5.25, 6.581], [3.914, 2.357, 1.145], [1.417, 4.191, 9.224], [1.842, 4.585, 1.162], [2.607, 10.718, 10.447], [10.035, 7.885, 3.969], [9.975, 8.432, 7.094], [4.813, 7.112, 0.084], [4.756, 0.664, 3.6], [7.435, 0.817, 4.981], [1.928, 1.087, 4.363], [6.411, 5.399, 5.561], [4.58, 8.594, 2.666], [10.201, 2.241, 5.257], [6.73, 4.098, 8.341], [8.571, 0.467, 0.661], [7.414, 9.836, 7.609]]}}, "run_times": ["melt and quench on the learned potential PET-MAD-S 1.6 (with VASP's single points, to correct its pressure), 6 runs (99 atoms): 5,207 to 6,918 s each on 4 vCPUs (AMD EPYC).", "r²SCAN+rVV10 relaxation in VASP, 6 runs (99 atoms): 502 to 2,228 s each on 16 vCPUs (AMD EPYC).", "r²SCAN response to a field in VASP, 4 runs (99 atoms): 936 to 1,716 s each on 16 vCPUs (AMD EPYC, Intel Xeon).", "r²SCAN+rVV10 force constants in VASP, 4 runs (99 atoms): 556 to 968 s each on 16 vCPUs (AMD EPYC, Intel Xeon).", "r²SCAN+rVV10 elastic constants in VASP, 6 runs (99 atoms): 970 to 2,427 s each on 16 vCPUs (AMD EPYC).", "HSE06 levels in VASP, 4 runs (99 atoms): 161 to 261 s each on 16 vCPUs (AMD EPYC, Intel Xeon).", "r²SCAN optical spectrum in VASP, 4 runs (99 atoms): 667 to 1,109 s each on 16 vCPUs (AMD EPYC)."]}